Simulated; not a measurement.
{"formula": "AgZrO(AsO4)", "space_group": "C2/c", "property": "lattice thermal conductivity", "of": {"temperature_K": 300}, "method": {"name": "harmonic phonons by finite displacements in r²SCAN", "program": "Our DFT code for the forces and phonopy 4.13 for the interpolation, with our own scripts for the force constants and sums", "known_error": "In our tests of r²SCAN, 11 of 136 crystals with a measured structure had an imaginary mode, and in 7 crystals whose lowest mode was at 20i to 73i cm⁻¹, VASP's lay within 9 cm⁻¹ of it."}, "notes": ["The remaining notes are on the crystal's structure and ground state.", "r²SCAN puts Cu's and Ag's filled d levels too high, so such a compound's gap is typically 0.8 to 1.5 eV too narrow, and can close."], "caution": "Some of these results are doubtful; see the notes after them.", "structure": {"cell": {"a": 7.191, "b": 9.022, "c": 7.657, "beta": 115.51}, "sites": [["Ag", "4e", 0, 0.3226, 0.25], ["Zr", "4a", 0, 0, 0], ["As", "4e", 0, 0.6751, 0.25], ["O", "4e", 0, 0.0717, 0.25], ["O", "8f", 0.0878, 0.2182, 0.6205], ["O", "8f", 0.1844, 0.4393, 0.9018]], "relaxed_in": "r²SCAN", "starting_structure": "a calculated one from the Alexandria database"}, "values": {"conductivity_W_per_m_K": null}, "ground_state": {"method": "r²SCAN", "program": "our DFT code", "energy_above_hull_meV_per_atom": 27, "magnetic_order": "none"}, "notes_on_the_results": {"notes": ["No conductivity was calculated, since the Boltzmann equation needs every phonon to be real.", "There are imaginary modes at 1 of the 6 wavevectors that were calculated. The lowest calculated mode is 28i cm⁻¹ at Γ. It has 70% of its kinetic energy on O, 19% on As and 11% on Ag. O moves furthest. So the crystal would distort at 0 K, unless zero-point motion prevents it. Heat can make such a structure stable, which harmonic phonons can't show."]}, "run_times": {"this_property": ["Our DFT code, r²SCAN single point (16 atoms, 96 k-points): 22 s on 4 vCPUs (Intel Xeon).", "Our DFT code, r²SCAN single point, 122 runs: from 9 s (16 atoms, 96 k-points) to 27 s (32 atoms, 48 k-points) on 16 vCPUs (AMD EPYC), summing to 36 min.", "Our DFT code, r²SCAN DFPT permittivity and Born charges with their ground state (16 atoms, 84 k-points, further k-points of its own for the field's response): 24 s on 16 vCPUs (AMD EPYC).", "phonopy, phonon spectrum and thermal properties from given force constants (16 atoms): 5 s on 4 vCPUs (AMD EPYC).", "phonopy, phonon density of states from given force constants (16 atoms): 2 s on 4 vCPUs (AMD EPYC).", "Together these used 9.7 vCPU-hours."]}}